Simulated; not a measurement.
{"formula": "Hg4Br", "space_group": "C2/m", "property": "optical response and colour of a metal", "method": {"name": "r²SCAN+rVV10", "program": "dft", "known_error": "In our tests on 21 metals, its reflectance near 633 nm missed the measured one by 4 percentage points in the median, but by 19 to 28 in copper, TiN and AuAl₂, and in an earlier test by 38 in VN."}, "notes": ["The spectrum is that of independent particles, without local fields or spin–orbit coupling. The free electrons' damping isn't calculated, but taken as 0.1 eV. The transitions between bands are smeared by 0.1 eV, and their lifetimes, which would smooth peaks and dips, are left out.", "A reflectance is a flat surface's at normal incidence, and the colour is that of its mirror reflection in daylight. They and ε are means over polarisations. The film is free-standing and has that mean ε, and the sunlight is AM1.5G. The sphere is far smaller than the wavelength, and a value for a range is a mean over photon energy. The dip is the lowest clear local minimum from 390 to 750 nm, and its place is only rough.", "The lowest plasmon is taken as the first energy at which ε₁ rises through zero with an ε₂ under 2, or under 5 if that zero is sharp. The strongest peak of energy loss can lie far higher."], "values": {"unscreened_plasma_energy_of_free_electrons_eV": 4.09, "least_unscreened_plasma_energy_over_polarisations_eV": 2.76, "polarisation_of_plasmon_and_onset": "in the direction in which the crystal conducts best", "lowest_plasmon_eV": 7.48, "interband_onset_eV": 0.57, "reflectance_percent": {"450 nm": 48, "550 nm": 44, "633 nm": 44, "650 nm": 45}, "permittivity_at_633_nm": {"ε1": 5.9, "ε2": 12}, "dip_in_reflectance": {"wavelength_nm": 580, "reflectance_percent": 42}, "interband_ε2": {"0.5 eV": 0.18, "0.75 eV": 1.6, "1 eV": 5.5, "1.25 eV": 9.5, "1.5 eV": 14, "2 eV": 11, "3 eV": 14, "5 eV": 4.8}, "colour_CIELAB": {"L*": 72, "a*": 1, "b*": -4, "C*": 5}, "sunlight_absorbed_by_an_opaque_piece_percent": 54, "daylight_through_a_10_nm_film_percent": 31, "width_of_hyperbolic_range_eV": 0.09, "absorption_of_a_small_sphere_in_water_um2_per_um3": {"400 to 700 nm": 13, "700 to 1350 nm": 4.5}, "mean_interband_ε2_from_800_to_2500_nm": 6.3}, "structure": {"cell": {"a": 11.887, "b": 5.256, "c": 4.682, "beta": 112.9}, "sites": [["Hg", "4i", 0.2167, 0, 0.8166], ["Hg", "4i", 0.3895, 0, 0.5365], ["Br", "2a", 0, 0, 0]], "relaxed_in": "r²SCAN+rVV10", "starting_structure": "a calculated one from the Alexandria database"}, "ground_state": {"method": "r²SCAN+rVV10", "program": "dft", "energy_above_hull_meV_per_atom": 14, "magnetic_order": "none"}, "notes_on_the_results": {"notes": ["The free electrons' plasma energy is 4.09 eV (5.7 at 23° from a, 3.3 along b and 2.8 at 46° from c). The plasmon is given for light polarised in the direction in which the crystal conducts best. That polarisation's ε₁ first rises through zero at 1.15 eV, but with an ε₂ of 17 that is too damped to count as a plasmon. The lowest zero that is sharp, or has little loss, is the plasmon at 7.48 eV.", "Up to 8 eV, the mean ε₂ of the transitions between bands has local peaks of 15 at 1.6 eV and 16 at 2.7 eV. For light polarised in the direction in which the crystal conducts best, the ε₂ of the transitions between bands first reaches 1 at 0.57 eV. A clear window, in which it stays under 1 just above the plasmon, is looked for only where the plasmon lies under 5 eV.", "At 633 nm, by axis, ε is −4.5 + 12i at 27° from a, 10 + 6.8i at 50° from c and 12 + 16i along b. Depending on the polarisation, the reflectance runs from 33 to 55%, a contrast of 22 points.", "Between 0.5 and 5 eV, a small sphere of it in water absorbs with its most prominent peak at 0.69 eV, where its cross-section for each volume is 15 μm² per μm³ and ε is −2.2 + 2.5i for the polarisation that absorbs most. By 5 eV that cross-section has risen further, to 112. The sphere's plasmon needs ε₁ near −3.5 and a small ε₂.", "From 0.80 eV to 0.89 eV the crystal is hyperbolic: ε₁ is negative for one polarisation and positive for another, and in both larger in size than ε₂. The loss matters least at 0.84 eV, where ε is −18 + 12i at 26° from a and 3.6 + 2.4i at 49° from c. Its lower end is set by the positive ε₁, and just beyond it ε is 2.1 + 2.3i at 49° from c. Its upper end is set by the negative ε₁, and just beyond it ε is −13 + 13i at 26° from a.", "The remaining notes are on the crystal's structure and ground state.", "The crystal's relaxation began in space group P2/c with 10 atoms in the primitive cell, and ended within 0.03 Å of the higher symmetry of space group C2/m."]}, "run_times": {"this_property": ["r²SCAN+rVV10 single point with independent-particle optics (5 atoms, 432 k-points, 82 bands, k·p interpolation between the k-points): 2.4 min on 4 vCPUs (Intel Xeon)."]}}